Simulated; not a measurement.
{"formula": "CaZrIr2", "space_group": "P4/mmm", "property": "plasma frequency and Fermi velocity", "method": {"name": "r²SCAN", "program": "The DFT code and BoltzTraP2 26.3.1", "known_error": "In our tests on 28 metals, its plasma frequencies missed the measured ones by 13% in the median and were mostly too high, most of all in the magnets Fe and FeSn, at 1.7 and 2.6 times the measured."}, "notes": ["BoltzTraP2 interpolated the bands from 4200 irreducible k-points. The sums over the Fermi surface are at 300 K, without spin–orbit coupling. The plasma frequency is Drude's, unscreened. All electrons are taken to have one mean free path λ, which isn't calculated. Correlations that make electrons heavier are left out."], "structure": {"cell": {"a": 3.243, "c": 7.16}, "sites": [["Ca", "1a", 0, 0, 0], ["Zr", "1b", 0, 0, 0.5], ["Ir", "2h", 0.5, 0.5, 0.2823]], "relaxed_in": "r²SCAN", "starting_structure": "a calculated one from the Alexandria database"}, "values": {"plasma_frequency_eV": 5.25, "rms_fermi_velocity_1e5_m_per_s": 8.0, "resistivity_times_mean_free_path_1e-16_ohm_m2": 14.8, "lowest_plasma_frequency_eV": 4.92, "highest_plasma_frequency_eV": 5.85, "resistivity_times_mean_free_path_along_best_axis_1e-16_ohm_m2": 11.4, "resistivity_times_mean_free_path_along_worst_axis_1e-16_ohm_m2": 17.5}, "ground_state": {"method": "r²SCAN", "program": "dft", "energy_above_hull_meV_per_atom": 11, "magnetic_order": "none"}, "notes_on_the_results": {"notes": ["The plasma frequency is 4.92 eV in the ab plane and 5.85 along c, with a root mean square of 5.25. On their own k-mesh, these sums have 0.31 states per eV and atom at the Fermi level.", "The resistivity times λ is 17.5 × 10⁻¹⁶ Ω m² in the ab plane and 11.4 along c, with a harmonic mean of 14.8."]}, "run_times": {"this_property": ["r²SCAN single point with band energies, 7 runs (4 atoms, 576 k-points): from 9 s (bands at 105 k-points) to 17 s (bands at 320 k-points) on 4 vCPUs (AMD EPYC), summing to 91 s.", "r²SCAN single point with band energies, 3 runs (4 atoms, 576 k-points): from 12 s (bands at 1,575 k-points) to 17 s (bands at 2,100 k-points) on 16 vCPUs (AMD EPYC), summing to 41 s.", "BoltzTraP2, band interpolation and Boltzmann transport, 4 runs (4 atoms, 5 bands): from 8 s (105 irreducible k-points) to 22 s (1,575 irreducible k-points) on 4 vCPUs (AMD EPYC), summing to 57 s.", "BoltzTraP2, band interpolation and Boltzmann transport (4 atoms, 5 bands, 4,200 irreducible k-points): 95 s on 32 vCPUs (AMD EPYC).", "Together these used 71 vCPU-minutes."]}}